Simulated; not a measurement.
{"material": "amorphous SiO₂/largely crystalline HfO₂ with an oxide layer of 50% B and 50% Ra", "family": "dipole layers between amorphous silica and largely crystalline hafnia", "design": {"dopant": "Ra", "codopant": "B", "share": 50}, "added_cations_1e14_per_cm2": {"B": 3.63, "Ra": 3.63}, "method": "Learned potentials made this structure. NEP89 quenched the two films, and PET-MAD relaxed them, and then, with every mass set to 25 u, melted the middle of the stack at 5000 K, held it at 3200 K for 4.5 ps, cooled it to 1400 K in 9 ps and then to 100 K, and relaxed it. r²SCAN at 500 eV (PAW, Γ point, dipole correction) then relaxed it for up to 12 steps, towards 0.12 eV/Å. Atoms tagged 0 stayed where the potentials put them, and those tagged 2 moved as one body. The undoped stacks' and crystalline oxides' values were calculated beforehand in the DFT code, with the same PAW files. A threshold shift is the vacuum step of a blank, which is the same stack with a layer of HfO₂, less this stack's.", "check_against_measurements": "This method missed its check: for six elements, differences between mean shifts were 0.32 V off, where 0.25 was allowed and predicting no change gives 0.44. That supports a large change's direction, and not its size. The other quantities are unchecked. No measured shift was compared for B. No measured shift was compared for Ra.", "limits": "There is no silicon channel, gate metal or fixed charge, and the layer was put at the interface by hand. The potentials have no explicit long-range electrostatics. PET-MAD's energies favour large dipoles more than r²SCAN's do, so it probably exaggerates differences between layers. The slab's free faces can set its gap. The melt's height is fixed by an assumed volume for each oxide, which the added thickness mostly repeats.", "note": "This is one small glass. Its step scatters from glass to glass by 0.6 to 1.2 V, depending on the layer, so only the mean of many is a prediction. A state's shares are as the DFT code divides it among the atoms, and another division would give other shares.", "zero_of_the_shifts": "The blank only adds HfO₂ to HfO₂, which should shift nothing, yet its vacuum step lies 0.26 ± 0.05 V from that of the stack with no layer, for an unknown cause. So the zero of these shifts is unsure by about that much, and those from the blank were mostly more negative than the measured ones.", "threshold_shift_of_all_cells_V": {"mean": -0.933, "standard_error": 0.08, "cells": 128, "mean_from_the_stack_with_no_layer": -0.669}, "r2SCAN": {"vacuum_step_hafnia_less_silica_eV": 0.447, "slab_gap_eV": 3.658, "highest_filled_state_shares": {"O": 0.95, "Si": 0.0, "Hf": 0.04, "Ra": 0.0, "B": 0.0}, "lowest_empty_state_shares": {"O": 0.7, "Si": 0.25, "Hf": 0.01, "Ra": 0.03, "B": 0.02}, "threshold_shift_V": -1.967, "largest_force_left_eV_per_angstrom": 0.112, "dopants": {"B": {"effective_coordination_number": 2.74, "oxygen_bond_angstrom": 1.344, "share_of_its_oxygens_on_Si": 0.27, "share_of_its_oxygens_on_Hf": 0.55}, "Ra": {"effective_coordination_number": 6.5, "oxygen_bond_angstrom": 2.847, "share_of_its_oxygens_on_Si": 0.13, "share_of_its_oxygens_on_Hf": 0.87}}, "Si_O_Si_bridges": 45, "oxygens_on_one_Si": 6, "O_O_bonds": 0}, "structure_from_the_learned_potentials": {"cell_angstrom": [10.5, 10.5, 30.0], "elements": "O Si O Si O O O Si O O Si Si O O Si Si O Si O Si O O O O O O Si O O Si Si O Si O O O O O O O O O Si O Si Si Si Si O O O O O O O O Si Si O O O O Si Si O O Si O O O O Si O O Hf O Hf O O O O O O O Hf Hf O Hf O O O O O O O O O O O Hf O Hf O O O Hf Hf O Hf O Hf O O O O Hf O O O O O Hf Hf Hf O Hf O Hf O O O O O Hf Hf O Hf Hf Hf O Hf O Hf O Ra Ra O O O B O O B B O Ra O Ra O B O O", "tags": "100110101110011100010110001110011100100000011001011110001000101100111110121121111111111222122111222222212111222122212121222111112221211222211122111111111111111111", "positions_angstrom": [[2.177, 2.436, 12.483], [8.084, 5.656, 6.868], [2.458, 1.23, 8.064], [0.728, 1.76, 12.136], [4.336, 6.216, 10.183], [4.621, 7.228, 5.773], [2.523, 3.171, 10.092], [8.967, 0.831, 7.452], [3.89, 7.318, 12.466], [5.798, 8.281, 10.817], [3.017, 3.513, 11.585], [7.81, 8.662, 7.07], [7.625, 8.585, 8.703], [8.621, 5.138, 12.794], [2.417, 6.56, 12.422], [6.603, 9.21, 9.784], [8.011, 5.58, 8.496], [2.859, 3.557, 6.035], [8.404, 7.239, 6.541], [7.813, 6.433, 12.222], [5.014, 1.647, 7.511], [1.989, 9.393, 14.368], [10.012, 2.821, 12.238], [6.356, 9.006, 6.438], [0.539, 3.223, 8.233], [4.599, 8.04, 8.236], [5.959, 2.472, 11.455], [9.274, 4.356, 10.373], [8.336, 6.761, 10.738], [5.016, 5.669, 6.187], [3.93, 6.607, 8.663], [7.433, 10.214, 10.772], [1.238, 7.375, 9.54], [2.652, 4.975, 12.101], [9.648, 1.973, 6.504], [4.716, 5.544, 7.765], [0.822, 0.907, 10.757], [10.43, 6.488, 9.22], [6.643, 5.344, 6.103], [5.637, 10.237, 9.026], [2.336, 6.854, 8.42], [2.965, 3.714, 7.647], [6.07, 1.26, 8.658], [5.982, 0.987, 12.176], [5.066, 6.974, 11.414], [10.417, 3.417, 6.714], [4.815, 8.59, 6.707], [0.578, 10.162, 14.479], [9.85, 0.458, 8.747], [9.797, 9.402, 11.296], [8.122, 7.813, 12.981], [0.511, 0.801, 13.367], [1.64, 7.15, 11.103], [3.967, 4.629, 5.44], [7.546, 1.38, 8.011], [0.984, 8.976, 9.312], [9.007, 9.158, 12.712], [3.644, 0.997, 6.922], [3.87, 9.921, 6.492], [9.304, 4.615, 6.483], [4.589, 3.208, 11.88], [1.226, 3.705, 5.732], [9.059, 5.798, 9.671], [8.833, 3.826, 11.828], [8.76, 9.914, 6.665], [3.258, 1.998, 5.676], [0.063, 10.16, 9.995], [5.104, 0.137, 19.847], [5.925, 2.298, 9.868], [7.379, 3.113, 11.854], [0.203, 0.275, 15.887], [2.073, 2.758, 8.599], [10.204, 9.37, 18.014], [3.348, 9.1, 22.738], [10.403, 2.283, 20.191], [6.947, 5.003, 20.007], [1.596, 7.986, 23.024], [3.832, 7.858, 18.774], [5.061, 7.557, 20.967], [4.153, 5.42, 19.16], [0.424, 7.047, 16.602], [1.905, 5.264, 20.837], [5.826, 2.588, 14.568], [1.801, 2.518, 20.852], [4.168, 9.656, 18.082], [3.512, 1.454, 20.411], [2.462, 9.345, 16.925], [10.346, 0.072, 24.126], [8.595, 4.17, 24.552], [5.094, 4.17, 24.56], [6.867, 2.344, 18.739], [8.598, 1.364, 24.501], [1.598, 9.424, 24.55], [5.143, 2.632, 20.864], [8.527, 2.341, 20.92], [8.104, 10.134, 19.744], [10.345, 9.1, 22.737], [8.594, 9.422, 24.552], [5.095, 6.613, 24.503], [3.347, 5.32, 24.128], [10.343, 1.323, 22.542], [3.348, 0.069, 24.129], [1.593, 6.614, 24.495], [1.35, 7.921, 20.856], [1.592, 1.366, 24.499], [9.865, 9.136, 19.932], [0.173, 6.008, 20.496], [5.888, 4.826, 17.345], [6.846, 0.07, 24.129], [3.348, 3.85, 22.738], [8.594, 2.734, 23.026], [8.683, 7.679, 20.943], [6.842, 3.851, 22.739], [3.348, 1.323, 22.546], [5.096, 9.421, 24.556], [1.033, 0.358, 17.758], [6.84, 6.574, 22.547], [3.889, 2.596, 18.535], [6.843, 9.102, 22.736], [4.777, 0.904, 17.037], [10.345, 6.572, 22.542], [8.594, 7.985, 23.026], [6.844, 5.319, 24.13], [5.017, 6.71, 17.533], [0.364, 0.304, 20.002], [2.069, 7.719, 15.638], [8.121, 2.43, 15.584], [3.14, 6.776, 20.386], [1.598, 4.172, 24.552], [3.347, 6.573, 22.545], [5.099, 1.364, 24.505], [2.689, 0.307, 18.997], [8.597, 6.611, 24.496], [6.916, 1.135, 20.323], [5.564, 3.886, 19.123], [10.347, 3.848, 22.737], [5.096, 7.983, 23.027], [1.597, 2.734, 23.025], [10.347, 5.32, 24.125], [9.753, 7.028, 18.775], [6.867, 6.912, 20.37], [1.471, 6.544, 18.69], [5.095, 2.733, 23.029], [6.844, 1.325, 22.545], [8.505, 4.283, 17.518], [7.871, 9.664, 16.766], [5.285, 8.64, 16.701], [10.098, 4.296, 19.68], [0.14, 2.15, 18.175], [3.777, 1.766, 17.383], [1.751, 6.745, 13.856], [7.902, 10.364, 13.043], [7.094, 0.189, 12.003], [6.975, 2.52, 15.068], [6.22, 6.114, 12.172], [3.97, 0.721, 14.436], [2.629, 1.807, 16.646], [2.07, 4.296, 17.486], [9.921, 9.095, 14.037], [0.384, 6.976, 17.98], [6.742, 7.359, 18.46], [3.427, 6.446, 16.248]]}, "structure_after_r2SCAN": {"cell_angstrom": [10.5, 10.5, 30.0], "elements": "O Si O Si O O O Si O O Si Si O O Si Si O Si O Si O O O O O O Si O O Si Si O Si O O O O O O O O O Si O Si Si Si Si O O O O O O O O Si Si O O O O Si Si O O Si O O O O Si O O Hf O Hf O O O O O O O Hf Hf O Hf O O O O O O O O O O O Hf O Hf O O O Hf Hf O Hf O Hf O O O O Hf O O O O O Hf Hf Hf O Hf O Hf O O O O O Hf Hf O Hf Hf Hf O Hf O Hf O Ra Ra O O O B O O B B O Ra O Ra O B O O", "tags": "100110101110011100010110001110011100100000011001011110001000101100111110121121111111111222122111222222212111222122212121222111112221211222211122111111111111111111", "positions_angstrom": [[2.2, 2.445, 12.468], [8.084, 5.656, 6.868], [2.458, 1.23, 8.064], [0.772, 1.735, 12.134], [4.404, 6.232, 10.162], [4.621, 7.228, 5.773], [2.561, 3.153, 10.072], [8.967, 0.831, 7.452], [3.928, 7.317, 12.436], [5.838, 8.314, 10.839], [3.055, 3.497, 11.574], [7.81, 8.662, 7.07], [7.625, 8.585, 8.703], [8.675, 5.137, 12.795], [2.462, 6.543, 12.408], [6.632, 9.239, 9.8], [8.011, 5.58, 8.496], [2.859, 3.557, 6.035], [8.404, 7.239, 6.541], [7.866, 6.44, 12.236], [5.014, 1.647, 7.511], [2.14, 9.264, 14.336], [10.037, 2.785, 12.276], [6.356, 9.006, 6.438], [0.539, 3.223, 8.233], [4.599, 8.04, 8.236], [5.996, 2.467, 11.469], [9.317, 4.343, 10.38], [8.348, 6.741, 10.732], [5.016, 5.669, 6.187], [3.93, 6.607, 8.663], [7.482, 10.261, 10.743], [1.239, 7.377, 9.55], [2.703, 4.978, 12.011], [9.648, 1.973, 6.504], [4.716, 5.544, 7.765], [0.838, 0.953, 10.698], [10.43, 6.488, 9.22], [6.643, 5.344, 6.103], [5.637, 10.237, 9.026], [2.336, 6.854, 8.42], [2.965, 3.714, 7.647], [6.07, 1.26, 8.658], [6.051, 0.99, 12.198], [5.118, 6.983, 11.41], [10.417, 3.417, 6.714], [4.815, 8.59, 6.707], [0.771, 10.089, 14.46], [9.85, 0.458, 8.747], [9.843, 9.406, 11.303], [8.206, 7.822, 12.964], [0.628, 0.647, 13.25], [1.666, 7.154, 11.098], [3.967, 4.629, 5.44], [7.546, 1.38, 8.011], [0.984, 8.976, 9.312], [9.107, 9.166, 12.762], [3.644, 0.997, 6.922], [3.87, 9.921, 6.492], [9.304, 4.615, 6.483], [4.626, 3.207, 11.86], [1.226, 3.705, 5.732], [9.07, 5.778, 9.677], [8.878, 3.812, 11.846], [8.76, 9.914, 6.665], [3.258, 1.998, 5.676], [0.079, 10.172, 10.003], [5.496, -0.069, 19.847], [5.939, 2.282, 9.875], [7.413, 3.13, 11.826], [0.562, 0.386, 15.805], [2.073, 2.758, 8.599], [10.396, 9.317, 17.744], [3.866, 8.834, 22.761], [10.852, 2.125, 20.145], [7.429, 4.692, 19.982], [2.114, 7.72, 23.046], [4.325, 7.672, 18.802], [5.589, 7.295, 20.98], [4.662, 5.208, 19.09], [0.927, 6.72, 16.667], [2.444, 4.964, 20.816], [5.751, 2.733, 14.624], [2.229, 2.229, 20.875], [4.599, 9.471, 18.116], [3.96, 1.249, 20.404], [2.852, 9.168, 16.878], [10.865, -0.194, 24.149], [9.114, 3.904, 24.575], [5.612, 3.904, 24.583], [7.323, 2.088, 18.682], [9.116, 1.098, 24.524], [2.117, 9.158, 24.573], [5.634, 2.401, 20.849], [9.008, 2.067, 20.921], [8.299, 9.957, 19.558], [10.864, 8.834, 22.76], [9.113, 9.156, 24.575], [5.614, 6.347, 24.526], [3.866, 5.054, 24.151], [10.862, 1.057, 22.564], [3.866, -0.197, 24.152], [2.111, 6.348, 24.518], [2.008, 7.599, 20.939], [2.11, 1.1, 24.522], [9.996, 8.984, 19.64], [0.762, 5.822, 20.545], [6.325, 4.633, 17.243], [7.365, -0.196, 24.151], [3.867, 3.584, 22.76], [9.113, 2.468, 23.049], [9.122, 7.506, 20.924], [7.36, 3.585, 22.762], [3.866, 1.057, 22.569], [5.615, 9.155, 24.578], [1.399, 0.198, 17.711], [7.359, 6.308, 22.569], [4.33, 2.4, 18.528], [7.362, 8.836, 22.759], [5.193, 0.728, 17.01], [10.864, 6.306, 22.565], [9.113, 7.719, 23.049], [7.363, 5.053, 24.153], [5.49, 6.563, 17.51], [0.637, 0.062, 19.843], [2.426, 7.57, 15.64], [8.074, 2.712, 15.598], [3.691, 6.506, 20.408], [2.117, 3.906, 24.575], [3.866, 6.307, 22.568], [5.618, 1.098, 24.528], [3.072, 0.15, 18.976], [9.116, 6.345, 24.519], [7.314, 1.007, 20.353], [6.041, 3.672, 18.994], [10.866, 3.582, 22.76], [5.614, 7.717, 23.05], [2.116, 2.468, 23.048], [10.865, 5.054, 24.148], [10.361, 6.949, 18.839], [7.355, 6.602, 20.393], [2.051, 6.342, 18.724], [5.614, 2.467, 23.052], [7.363, 1.059, 22.568], [8.969, 4.631, 17.504], [8.112, 10.54, 16.786], [5.793, 8.523, 16.801], [10.57, 4.153, 19.688], [0.594, 2.015, 18.142], [4.185, 1.568, 17.394], [1.832, 6.65, 13.849], [7.992, 10.378, 13.022], [7.174, 0.211, 11.997], [6.895, 2.803, 15.143], [6.269, 6.134, 12.179], [4.192, 0.526, 14.502], [3.033, 1.614, 16.661], [2.476, 4.091, 17.479], [10.013, 9.099, 14.084], [0.972, 6.778, 18.042], [7.264, 6.954, 18.461], [3.9, 6.413, 16.131]]}, "run_times": ["melt and quench of 2 cells with the learned potential PET-MAD, 64 runs (162 atoms): 3,363 to 5,382 s each on 4 vCPUs (AMD EPYC).", "r²SCAN relaxation, 128 runs (162 atoms): 277 to 1,927 s each on 16 vCPUs (AMD EPYC, Intel Xeon).", "HSE06 single point, 4 runs (162 atoms): 402 to 919 s each on 16 vCPUs (AMD EPYC, Intel Xeon)."]}